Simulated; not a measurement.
{"material": "Ir(001) on HfSiO₄(101) (zircon structure)", "family": "metal films on oxides and halides", "design": {"metal": "Ir(001)", "substrate": "HfSiO4(101)"}, "interface": "Ir(001) on HfSiO₄(101) (zircon structure)", "metal_structure": "fcc", "model": "A clean film on a clean face, at 0 K. It is strained to a common cell with at least six of its atoms to a layer, and never to a smaller one or a multiple of that, even where the two lattices match, so it usually meets the face at many different sites. The work of adhesion is the work to part them, or twice the metal's surface energy if that is less. The contact angle follows from it by the Young–Dupré equation.", "method": "r²SCAN+rVV10 with PAW at 450 eV, in the DFT code. The learned potential PET-MAD searched for the face's reconstruction and the film's placing, and DFT relaxed the lowest that it found, with the ceramic's lower half held and the film's outer layers rigid. There is no dipole correction. Each material's crystal and surface energy, and an insulator's band edges, were calculated once beforehand, and aren't among this design's timed runs.", "check_against_measurements": {"summary": "The work of adhesion was compared with published wetting, mostly read at second hand (Harding 1970, Ogino 1973, Li 1992, Gladkikh 2015, and others). Nearly all is of liquid drops, whose works were divided by 0.78, the median ratio of the liquids' measured tensions to the calculated surface energies. On 46 pairs, changes were 0.73 J/m² off, against 0.84 for predicting none, but changes of substrate alone were no better than predicting none, and Fe, Co and Ni on silica came out about 1 J/m² too low. So the least change is supported only for a change of metal. A single contact angle, fitted to all pairs, does better, at 0.60. Pairs that reacted in the laboratory were left out, though some are allowed here, such as Ti on MgO. The angle was not scored, and the height and the barrier are unchecked. Three pairs that were found later, on Y₂O₃ and BaTiO₃, were missed by 0.4 to 0.6 J/m², and leave those figures nearly as they are. Only 16 of the listed crystals were compared, so the rest are unchecked, as are films of Sb, Bi and compounds.", "properties": {"work of adhesion": {"bar": "missed, with an error in a change of 0.73 J/m² where at most 0.45 was allowed, and 73% of signs right where 80% were needed", "least_change_taken_as_resolved": "0.8 J/m²"}}, "failed": {"a work of adhesion's change between two substrates": "an error in a change of 0.68 J/m², against a bar of 0.45 and 0.60 for predicting no change"}}, "caution": "Some of these results are doubtful; see the notes after them.", "work_of_adhesion_J_per_m2": 1.87, "work_to_part_J_per_m2": 1.87, "work_to_part_before_sides_relax_J_per_m2": 2.36, "work_to_part_by_PET_MAD_J_per_m2": 1.32, "given_back_as_sides_relax_J_per_m2": {"film": 0.14, "ceramic": 0.35}, "contact_angle_degrees": 118, "metal_surface_energy_J_per_m2": 3.55, "ceramic_surface_energy_mean_of_both_faces_J_per_m2": 2.01, "first_layer_above_highest_ceramic_atom_angstrom": 2.09, "first_layer_to_nearest_ceramic_atom": {"Ir–Hf": {"least_angstrom": 2.62, "mean_angstrom": 2.97, "film_atoms": 8, "film_atoms_near_the_least": 5, "near_means_within_angstrom": 0.35}, "Ir–O": {"least_angstrom": 2.15, "mean_angstrom": 2.48, "film_atoms": 8, "film_atoms_near_the_least": 5, "near_means_within_angstrom": 0.35}, "Ir–Si": {"least_angstrom": 3.23, "mean_angstrom": 3.64, "film_atoms": 8, "film_atoms_near_the_least": 5, "near_means_within_angstrom": 0.35}}, "in_the_top_angstrom_of_a_cell_of_the_bare_face": "4 O, 1 Hf and 1 Si", "area_angstrom2": 58.3, "film_principal_strains": [0.0265, -0.0351], "angle_as_laid_between_film_shortest_in_plane_bond_and_face_shortest_repeat_degrees": 0.0, "k_mesh": [5, 3, 1], "electron_barrier_with_HSE06_edges_eV": 3.88, "ceramic_HSE06_gap_on_its_mesh_eV": 7.3, "barrier_range_over_the_middle_atoms_eV": 0.81, "barrier_definition": "The bulk's HSE06 conduction edge, lined up on the electrostatic potential at the slab's middle atoms, less the slab's r²SCAN+rVV10 Fermi level. The range is the span of those atoms' line-ups. That span is between single sites of a thin, relaxed slab, and isn't the mean's error. In 173 test designs the innermost atoms alone moved the mean by at most about 0.25 eV.", "bulk_HSE06_and_r2SCAN_edges_seconds_on_16_CPUs": 36, "structure_relaxed_by_PET_MAD": {"cell_angstrom": [[5.518, 0.0, 0.0], [2.295, 10.556, 0.0], [0.0, 0.0, 26.281]], "elements": ["Hf", "Hf", "O", "O", "O", "O", "O", "O", "O", "O", "Si", "Si", "Si", "Si", "O", "O", "O", "O", "O", "O", "O", "O", "Hf", "Hf", "Hf", "Hf", "O", "O", "O", "O", "O", "O", "O", "O", "Si", "Si", "Si", "Si", "O", "O", "O", "O", "O", "O", "O", "O", "Hf", "Hf", "Ir", "Ir", "Ir", "Ir", "Ir", "Ir", "Ir", "Ir", "Ir", "Ir", "Ir", "Ir", "Ir", "Ir", "Ir", "Ir", "Ir", "Ir", "Ir", "Ir", "Ir", "Ir", "Ir", "Ir", "Ir", "Ir", "Ir", "Ir", "Ir", "Ir", "Ir", "Ir"], "positions_angstrom": [[0.787, 1.461, 5.626], [4.694, 6.739, 5.626], [1.772, 3.197, 5.501], [5.679, 8.475, 5.501], [3.321, 5.29, 5.5], [4.933, 0.012, 5.5], [4.683, 2.662, 5.895], [3.071, 7.94, 5.895], [2.343, 0.309, 6.289], [6.25, 5.587, 6.289], [2.073, 4.594, 6.246], [5.98, 9.872, 6.246], [4.738, 2.62, 7.476], [3.127, 7.898, 7.476], [0.556, 1.631, 7.64], [4.463, 6.909, 7.64], [2.191, 4.507, 7.919], [6.098, 9.785, 7.919], [3.47, 2.039, 8.279], [1.858, 7.317, 8.279], [4.924, 4.003, 8.279], [3.313, 9.281, 8.279], [2.064, 0.515, 8.593], [5.97, 5.793, 8.593], [3.171, 3.804, 9.634], [7.062, 9.063, 9.641], [0.314, 0.294, 9.996], [4.221, 5.592, 9.987], [1.813, 2.238, 10.096], [5.683, 7.529, 10.087], [1.422, 5.076, 10.349], [5.319, 10.302, 10.312], [4.74, 2.71, 10.632], [3.053, 7.954, 10.698], [0.48, 1.672, 10.82], [4.361, 6.963, 10.842], [1.618, 4.982, 11.979], [5.472, 10.253, 11.941], [3.016, 4.144, 11.882], [6.816, 9.335, 11.933], [0.422, 1.491, 12.428], [4.343, 6.826, 12.455], [6.077, 4.127, 12.832], [4.263, 9.539, 12.757], [3.247, 1.182, 12.583], [1.651, 6.398, 12.795], [4.401, 2.908, 12.705], [2.741, 8.154, 12.8], [7.009, 6.643, 14.961], [9.785, 6.621, 14.992], [9.619, 9.599, 14.919], [8.221, 11.885, 14.723], [9.441, 14.293, 14.972], [6.885, 9.466, 15.068], [10.938, 11.926, 14.74], [12.17, 14.404, 15.194], [5.712, 5.304, 16.92], [8.434, 5.337, 16.888], [8.362, 7.967, 16.854], [8.252, 10.593, 16.97], [8.092, 13.203, 17.0], [11.119, 7.949, 16.873], [10.982, 10.608, 17.01], [10.783, 13.232, 16.973], [7.008, 6.639, 18.863], [9.768, 6.639, 18.863], [9.652, 9.278, 18.863], [9.536, 11.917, 18.863], [9.42, 14.556, 18.863], [6.892, 9.278, 18.863], [12.295, 11.917, 18.863], [12.179, 14.556, 18.863], [5.687, 5.32, 20.781], [8.446, 5.32, 20.781], [8.33, 7.959, 20.781], [8.214, 10.598, 20.781], [8.098, 13.236, 20.781], [11.089, 7.959, 20.781], [10.973, 10.598, 20.781], [10.857, 13.236, 20.781]]}, "structure_relaxed_by_DFT": {"cell_angstrom": [[5.518, 0.0, 0.0], [2.295, 10.556, 0.0], [0.0, 0.0, 26.281]], "elements": ["Hf", "Hf", "O", "O", "O", "O", "O", "O", "O", "O", "Si", "Si", "Si", "Si", "O", "O", "O", "O", "O", "O", "O", "O", "Hf", "Hf", "Hf", "Hf", "O", "O", "O", "O", "O", "O", "O", "O", "Si", "Si", "Si", "Si", "O", "O", "O", "O", "O", "O", "O", "O", "Hf", "Hf", "Ir", "Ir", "Ir", "Ir", "Ir", "Ir", "Ir", "Ir", "Ir", "Ir", "Ir", "Ir", "Ir", "Ir", "Ir", "Ir", "Ir", "Ir", "Ir", "Ir", "Ir", "Ir", "Ir", "Ir", "Ir", "Ir", "Ir", "Ir", "Ir", "Ir", "Ir", "Ir"], "positions_angstrom": [[0.787, 1.461, 5.626], [4.694, 6.739, 5.626], [1.772, 3.197, 5.501], [5.679, 8.475, 5.501], [3.321, 5.29, 5.5], [4.933, 0.012, 5.5], [4.683, 2.662, 5.895], [3.071, 7.94, 5.895], [2.343, 0.309, 6.289], [6.25, 5.587, 6.289], [2.073, 4.594, 6.246], [5.98, 9.872, 6.246], [4.738, 2.62, 7.476], [3.127, 7.898, 7.476], [0.556, 1.631, 7.64], [4.463, 6.909, 7.64], [2.191, 4.507, 7.919], [6.098, 9.785, 7.919], [3.47, 2.039, 8.279], [1.858, 7.317, 8.279], [4.924, 4.003, 8.279], [3.313, 9.281, 8.279], [2.064, 0.515, 8.593], [5.97, 5.793, 8.593], [3.177, 3.798, 9.638], [7.072, 9.054, 9.653], [0.32, 0.29, 9.992], [4.239, 5.584, 10.002], [1.804, 2.241, 10.084], [5.681, 7.527, 10.095], [1.443, 5.092, 10.307], [5.319, 10.309, 10.294], [4.725, 2.691, 10.607], [3.054, 7.94, 10.69], [0.473, 1.673, 10.815], [4.362, 6.958, 10.86], [1.61, 4.986, 11.935], [5.474, 10.256, 11.922], [3.001, 4.13, 11.857], [6.823, 9.341, 11.901], [0.42, 1.499, 12.424], [4.333, 6.822, 12.484], [6.035, 4.138, 12.721], [4.262, 9.525, 12.716], [3.252, 1.185, 12.56], [1.651, 6.404, 12.737], [4.391, 2.926, 12.701], [2.725, 8.164, 12.812], [7.008, 6.659, 14.909], [9.801, 6.59, 14.925], [9.635, 9.57, 14.875], [8.229, 11.861, 14.664], [9.449, 14.282, 14.95], [6.907, 9.423, 15.034], [10.955, 11.882, 14.708], [12.168, 14.397, 15.158], [5.705, 5.294, 16.85], [8.429, 5.313, 16.818], [8.371, 7.949, 16.793], [8.261, 10.58, 16.916], [8.114, 13.188, 16.932], [11.123, 7.939, 16.803], [10.988, 10.583, 16.959], [10.786, 13.214, 16.924], [7.015, 6.62, 18.797], [9.774, 6.62, 18.797], [9.658, 9.258, 18.797], [9.542, 11.898, 18.797], [9.426, 14.536, 18.797], [6.899, 9.258, 18.797], [12.302, 11.898, 18.797], [12.186, 14.536, 18.797], [5.694, 5.3, 20.714], [8.453, 5.3, 20.714], [8.337, 7.939, 20.714], [8.221, 10.578, 20.714], [8.105, 13.217, 20.714], [11.096, 7.939, 20.714], [10.98, 10.578, 20.714], [10.864, 13.217, 20.714]]}, "notes_on_the_results": {"warnings": ["The first layer's atoms have moved sideways against one another by 0.6 Å in rms, so that layer has turned or rearranged under the rest of the film, and the results are for that structure. In PET-MAD this placing takes 1.32 J/m² to part, against a median of 1.25 for all 16."]}, "run_times": ["search of a film's placings with PET-MAD (80 atoms): 111 s on 16 vCPUs (AMD EPYC).", "r²SCAN+rVV10 relaxation of a slab, 5 runs (32 to 80 atoms): 66 to 533 s each on 16 vCPUs (AMD EPYC, Intel Xeon).", "r²SCAN+rVV10 levels of a slab (80 atoms): 63 s on 16 vCPUs (AMD EPYC)."]}